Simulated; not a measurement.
{"formula": "Na2Gd2Ti3O10", "space_group": "I4/mmm", "property": "Mössbauer parameters", "of": {"nucleus": "155Gd"}, "method": {"name": "r²SCAN", "program": "dft", "known_error": "In our tests its isomer shifts missed 17 measured ones by 0.02 mm/s on average, of a range of 0.7."}, "notes": ["The parameters are for atoms at rest. Velocities are for the γ ray of 86.5 keV. The coupling is eQVzz, for the ground level's tabulated quadrupole moment Q of +1270 mb (Stone, IAEA, INDC(NDS)-0833, 2021).", "The isomer shift is against a source in SmPd₃, from the density at the nucleus by a straight line that is fitted to the measured shifts of 17 sites. Thirteen of those sites are in closely related silicides, and none is in an oxide. In our tests on three metals, Vzz was 0.4 to 1.6 times the measured one.", "Spin–orbit coupling is left out, which can move the gradients at and beside Gd. In our tests it moved some heavy elements' by next to nothing, and Bi's in Bi₂Se₃ by over half.", "The gradients are those of the magnetic state, whose order, uneven filling of the orbitals or slight distortion can give a site a gradient or an asymmetry that the structure's symmetry forbids.", "The remaining notes are on the crystal's structure and ground state.", "The gap in r²SCAN is typically 20 to 30% too narrow, by our tests.", "r²SCAN can choose the wrong magnetic order, or give one to a crystal that really has none."], "structure": {"cell": {"a": 3.796, "c": 28.355}, "sites": [["Na", "4e", 0, 0, 0.2878], ["Gd", "4e", 0, 0, 0.4245], ["Ti", "2a", 0, 0, 0], ["Ti", "4e", 0, 0, 0.146], ["O", "4c", 0, 0.5, 0], ["O", "4e", 0, 0, 0.0675], ["O", "4e", 0, 0, 0.2077], ["O", "8g", 0, 0.5, 0.1306]], "relaxed_in": "r²SCAN", "starting_structure": "a calculated one from the Materials Project"}, "values": {"sites": {"Gd": {"isomer_shift_mm_per_s": 0.69, "quadrupole_coupling_mm_per_s": 1.79, "Vzz_1e21_V_per_m2": 4.06, "asymmetry": 0, "Vzz_axis": "along c"}}}, "ground_state": {"method": "r²SCAN", "program": "dft", "energy_above_hull_meV_per_atom": 77, "magnetic_order": "antiferromagnetic"}, "notes_on_the_results": {"notes": ["No hyperfine field is given, since in our tests at Eu and Gd its contact part was 3 to 8 times the whole measured field."]}, "run_times": {"this_property": ["r²SCAN single point with electric field gradients (34 atoms, 100 k-points, spin-polarised): 41 s on 16 vCPUs (AMD EPYC)."]}}